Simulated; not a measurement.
{"formula": "KMg(NH)(NH2)", "space_group": "Pnma", "property": "band gap under pressure", "method": {"name": "r²SCAN, from cells of slightly less and more volume with the shape and atoms relaxed, at 0 K", "program": "dft", "known_error": "In our tests of r²SCAN on nine mostly stiff crystals without moments, the gap's dE/d ln V was on average 1.0 eV from the measured one and its dE/dP 7 meV per GPa, though a soft crystal's error per GPa can be many times that."}, "notes": ["The remaining notes are on the crystal's structure and ground state.", "The gap in r²SCAN is typically 20 to 30% too narrow, by our tests."], "structure": {"cell": {"a": 9.433, "b": 3.649, "c": 9.788}, "sites": [["K", "4c", 0.2372, 0.25, 0.1713], ["Mg", "4c", 0.4617, 0.25, 0.896], ["N", "4c", 0.0068, 0.25, 0.8106], ["N", "4c", 0.1245, 0.25, 0.4586], ["H", "4c", 0.2328, 0.25, 0.4602], ["H", "8d", 0.0428, 0.0328, 0.8657]], "relaxed_in": "r²SCAN", "starting_structure": "a measured one, of the deuterated compound, from the Crystallography Open Database"}, "values": {"gap_slope_with_pressure_meV_per_GPa": 215, "gap_slope_with_log_volume_eV": -3.78, "least_direct_gap_slope_with_log_volume_eV": -3.78, "hydrostatic_bulk_modulus_GPa": 17.6}, "ground_state": {"method": "r²SCAN", "program": "dft", "energy_above_hull_meV_per_atom": 0, "band_gap_eV": 2.34, "magnetic_order": "none"}, "notes_on_the_results": {"notes": ["With 2% less and more volume (steps of 0.02 in ln V), and the shape and atoms relaxed, the pressure changes by +0.38 and −0.32 GPa, which is a bulk modulus of 17.6 GPa. Each 1% of volume changes a by 0.41%, b by 0.10% and c by 0.49%.", "The r²SCAN gap changes by +76 meV when squeezed and by −75 meV when stretched, so dE/d ln V is −3.78 eV and dE/dP is 214.9 meV per GPa.", "The gap stays direct, so the least direct gap has nearly the same slope."]}, "run_times": {"this_property": ["r²SCAN relaxation in a fixed cell, 8 runs (28 atoms, 126 k-points): from 10 s (1 step) to 27 s (7 steps) on 16 vCPUs (AMD EPYC), summing to 2.6 min.", "r²SCAN single point with band energies, 3 runs (28 atoms, 32 k-points, bands at 68 k-points): 11 to 14 s each on 16 vCPUs (AMD EPYC), summing to 37 s.", "Together these used 52 vCPU-minutes."]}}